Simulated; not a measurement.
{"title": "Cl* + H* → HCl(g), at neighbouring atoms of two dimers in one row (Ge–Cl and Ge–H) on otherwise H-covered Si(001)-2×1, with its top two layers of Ge", "sort": "recombinative desorption", "process": "epitaxy on Si from the vapour, or its doping, pretreatment or contamination", "equation": "Cl* + H* → HCl(g)", "surface": "H-covered Si(001)-2×1, with its top two layers of Ge: rows of dimers, eight to a cell. Each dangling bond bears H, except at the reacting site. The site is neighbouring atoms of two dimers in one row (Ge and Ge), of which the first bears Cl and the second H. In the equation, * marks a group on the surface.", "series": [{"series": "recombinative desorption, as the top layers change (reaction: Cl* + H* → HCl(g); crystal: Si; face: (001)-2×1; cover of the other sites: H; site: neighbouring atoms of two dimers in one row)", "what_changes": "the top layers", "here": "with its top two layers of Ge, at neighbouring atoms of two dimers in one row (Ge–Cl and Ge–H)"}, {"series": "recombinative desorption, as the reaction changes (crystal: Si; face: (001)-2×1; cover of the other sites: H; site: neighbouring atoms of two dimers in one row; top layers: with its top two layers of Ge)", "what_changes": "the reaction", "here": "Cl* + H* → HCl(g), at neighbouring atoms of two dimers in one row (Ge–Cl and Ge–H)"}, {"series": "recombinative desorption, as the site changes (reaction: Cl* + H* → HCl(g); crystal: Si; face: (001)-2×1; cover of the other sites: H; top layers: with its top two layers of Ge)", "what_changes": "the site", "here": "at neighbouring atoms of two dimers in one row (Ge–Cl and Ge–H)"}, {"series": "recombinative desorption, as the cover of the other sites changes (reaction: Cl* + H* → HCl(g); crystal: Si; face: (001)-2×1; top layers: with its top two layers of Ge; at neighbouring atoms of two dimers in one row (Ge–Cl and Ge–H))", "what_changes": "the cover of the other sites", "here": "H"}], "method": {"slab": "The slab has 7 atomic layers, and was built at the bulk's r²SCAN+rVV10 lattice constants. Its lowest two layers are held, as is the underside's ending of H. The top's reconstruction and cover were chosen, and weren't tested against others. For this record DFT relaxed all but the 64 held atoms of the slab's 160 (Ge₃₂Si₈₀H₄₇Cl), in a periodic cell of 15.37 by 15.37 Å at 90° (2.36 nm²) that is 25 Å high.", "dft": "Plane-wave PAW DFT in our DFT code, with a cutoff of 510 eV (around which the plane waves fade out), the single k-point (0.25, 0.25), Gaussian smearing of 0.02 eV and a dipole correction. Each gas is one molecule in a box, at the same cutoff. Structures were converged on r²SCAN+rVV10's own forces, to 0.03 eV/Å unless a doubt says otherwise, by our optimiser, in which a learned potential only chooses the next point. Each energy is then a single point with a search for lower electronic states, magnetic ones included. The values in HSE06-D3(BJ), rev-vdW-DF2 and RPBE are such single points on r²SCAN+rVV10's structures, and not those methods' own minima or saddles. RPBE has no dispersion term, so can put a state that dispersion binds, as it does a large adsorbed molecule, far too high.", "search": "Paths were searched with the potential PET-MAD (PET-MAD-S 1.6, learned from r²SCAN without spin), with D3(BJ) added. From 1 choice of reacting atoms it relaxed 283 poses with the bonds half made, tried to climb from 1 of them to saddles, and drove the bonds from 30 other starts, and found 31 paths, repeats included. One of the lowest paths was then tried in DFT. Each saddle has a negative curvature in DFT, and was followed down on both sides. A lower path, or another reaction altogether, may exist.", "clusters": "A value “on a cluster” is the slab's in HSE06-D3(BJ), plus the named method's less HSE06-D3(BJ)'s on H15ClGe8Si, which is cut from each structure around the reacting atoms, with H on its 12 cut bonds. A gas is its own cluster. Those runs are our DFT code's, all-electron and scalar-relativistic, with the functionals in x2c-TZVPPall with added diffuse functions, and with no counterpoise correction. Whatever the cluster leaves out, such as most of a molecule's binding by dispersion, stays the hybrid's. As a test of the cut, the change from r²SCAN+rVV10 to HSE06-D3(BJ) in the barrier differs by 0.01 eV between cluster and slab, or 1% of that value.", "zero_point_terms": "They are harmonic, from the vibrations of 11 atoms at and around the reacting bonds, with all the others held. Each is for r²SCAN+rVV10's own states, and needn't suit a method whose value is between others."}, "known_errors": ["This sort of step missed our check against measurements. Against 6 measured barriers to the desorption of H₂ from Si, Ge and diamond, and of HCl and HBr from Ge, with zero-point terms added and the lowest of our mechanisms for each, r²SCAN+rVV10 was off by 0.33 eV on average (15% of their mean size), and too high in 4. On the same structures the error was 0.34 eV (15%) in HSE06-D3(BJ), 0.43 eV (19%) in rev-vdW-DF2, 0.49 eV (21%) in RPBE. Of 8 differences over 0.3 eV between those cases, r²SCAN+rVV10 had the right sign in 8, and was off by 0.63 eV (39%) on average. Most of the references rest on desorption peaks with an assumed prefactor, and are uncertain by about 15%. The largest misses, on diamond, are each for one mechanism. ", "In 94 random steps of this kind, a second search with two to four times the tries found a path more than 0.1 eV lower, or one with no barrier, in 6, where barriers averaged 1.0 eV. Six slower ones hadn't ended, and neither search can find a mechanism that wasn't among its routes.", "On our structures, mostly of non-metals, VASP's single points repeated 133 of r²SCAN+rVV10's barriers to 0.008 eV on average (1% of their mean size), and 159 reaction energies to 0.012 eV (1%). A finer k-mesh moved such values by under 0.01 eV on average (under 1%), and by 0.17 eV at most.", "Energies are electronic ones, extrapolated to no smearing, with no zero-point, thermal or entropy terms and no spin–orbit coupling. They hold for this slab and coverage, and the slab's size wasn't varied for this case."], "doubts": ["Some of these results are doubtful; see the notes after them."], "reacting_bonds": {"site_and_mechanism": "the two groups join and leave", "bonds_to_form": ["Cl160–H159"], "bonds_to_break": ["Ge15–H159"], "bonds_free_to_break_or_stay": ["Ge11–Cl160"]}, "outcome": "One saddle was found on the path. The path's largest rise is from the surface before the step to the products apart.", "values": [{"quantity": "barrier", "definition": "The energy of the saddle less that of the surface before the step.", "eV": {"r²SCAN+rVV10": 2.08, "HSE06-D3(BJ)": 2.04, "rev-vdW-DF2": 1.69, "RPBE": 1.7, "ωB97M-V on a cluster": 2.11}, "agreement": "The slab's 3 methods with dispersion span 0.39 eV, or 19% of r²SCAN+rVV10's value.", "zero_point_term_to_add_eV": {"r²SCAN+rVV10": -0.03}}, {"quantity": "reverse barrier", "definition": "The energy of the saddle less that of the path's end.", "eV": {"r²SCAN+rVV10": 0.01, "HSE06-D3(BJ)": 0.01, "rev-vdW-DF2": 0.02, "RPBE": 0.01, "ωB97M-V on a cluster": 0.01}, "agreement": "The slab's 3 methods with dispersion span 0.01 eV.", "zero_point_term_to_add_eV": {"r²SCAN+rVV10": -0.01}}, {"quantity": "largest rise", "definition": "Each method's own largest rise from one state to a later one, between the reactants and the products, among the states that it calculated. In r²SCAN+rVV10 it's from the surface before the step to the products apart.", "eV": {"r²SCAN+rVV10": 2.42, "HSE06-D3(BJ)": 2.41, "rev-vdW-DF2": 1.99, "RPBE": 1.7, "ωB97M-V on a cluster": 2.51}, "agreement": "The slab's 3 methods with dispersion span 0.43 eV, or 18% of r²SCAN+rVV10's value.", "zero_point_term_to_add_eV": {"r²SCAN+rVV10": -0.06}}, {"quantity": "reaction energy", "definition": "The energy of the products apart less that of the surface before the step. It's negative where the step releases energy. The surface after is the lowest of 3 relaxed forms.", "eV": {"r²SCAN+rVV10": 2.42, "HSE06-D3(BJ)": 2.41, "rev-vdW-DF2": 1.99, "RPBE": 1.7, "ωB97M-V on a cluster": 2.51}, "agreement": "The slab's 3 methods with dispersion agree on the sign, and span 0.43 eV, or 18% of r²SCAN+rVV10's value. RPBE, without dispersion, has the same sign as r²SCAN+rVV10.", "zero_point_term_to_add_eV": {"r²SCAN+rVV10": -0.06}}, {"quantity": "reaction energy before anything leaves", "definition": "The energy of the path's end less that of the surface before the step.", "eV": {"r²SCAN+rVV10": 2.07, "HSE06-D3(BJ)": 2.04, "rev-vdW-DF2": 1.67, "RPBE": 1.69, "ωB97M-V on a cluster": 2.1}, "agreement": "The slab's 3 methods with dispersion agree on the sign, and span 0.40 eV, or 19% of r²SCAN+rVV10's value. RPBE, without dispersion, has the same sign as r²SCAN+rVV10.", "zero_point_term_to_add_eV": {"r²SCAN+rVV10": -0.02}}, {"quantity": "desorption energy of what leaves", "definition": "The energy of the products apart less that of the path's end. It includes the surface's relaxation afterwards, and no barrier to it was searched for.", "eV": {"r²SCAN+rVV10": 0.35, "HSE06-D3(BJ)": 0.37, "rev-vdW-DF2": 0.32, "RPBE": 0.0, "ωB97M-V on a cluster": 0.41}, "agreement": "The slab's 3 methods with dispersion agree on the sign, and span 0.05 eV, or 14% of r²SCAN+rVV10's value.", "zero_point_term_to_add_eV": {"r²SCAN+rVV10": -0.04}}], "rate_constants": {"about": "log₁₀ of rates in s⁻¹ over one saddle at one site, by harmonic transition-state theory. Each takes its method's energies, and r²SCAN+rVV10's quantum vibrations of the atoms that the zero-point terms cover, with those under 50 cm⁻¹ raised to that. The spread is that of the methods with dispersion. It isn't the whole error, since tunnelling, other paths, anharmonic motion and the other atoms' entropy are left out. None is given where a barrier is too low for the theory, or from a molecule that the method binds by under 3kT. They haven't been checked against measurements, and aren't rates of growth or etching.", "tables": [{"of": "From the surface before the step over the saddle. The products lie above this saddle, so the whole step can be far slower.", "rates": [{"celsius": 400, "log10_per_second": {"r²SCAN+rVV10": -1.1, "HSE06-D3(BJ)": -0.9, "rev-vdW-DF2": 1.8, "RPBE": 1.7, "ωB97M-V on a cluster": -1.3}, "spread_in_decades": 3.1}, {"celsius": 600, "log10_per_second": {"r²SCAN+rVV10": 2.5, "HSE06-D3(BJ)": 2.7, "rev-vdW-DF2": 4.7, "RPBE": 4.7, "ωB97M-V on a cluster": 2.3}, "spread_in_decades": 2.4}, {"celsius": 800, "log10_per_second": {"r²SCAN+rVV10": 4.7, "HSE06-D3(BJ)": 4.9, "rev-vdW-DF2": 6.6, "RPBE": 6.5, "ωB97M-V on a cluster": 4.6}, "spread_in_decades": 2.0}, {"celsius": 1000, "log10_per_second": {"r²SCAN+rVV10": 6.3, "HSE06-D3(BJ)": 6.4, "rev-vdW-DF2": 7.9, "RPBE": 7.8, "ωB97M-V on a cluster": 6.2}, "spread_in_decades": 1.7}]}]}, "notes": ["Where two minima follow each other on the path, the saddle between them wasn't located. They can differ in conformation or in bonding."], "states": {"about": "All of these are r²SCAN+rVV10's, unless a key names another method. An atom's number is its place in the cell, and a bonded neighbour is any atom within about 1.3 times the sum of the covalent radii, which at a saddle can be a mere contact. Energies count from the surface before the step, with any arriving gas far away. An imaginary wavenumber is from DFT's curvature along a direction that the optimiser's model gave, so its size is a lower limit. Stiff vibrations are the harmonic ones above 1300 cm⁻¹, of the atoms around the reacting bonds alone. Bader's charges are left out where their basins were doubtful, and on a slab with covalent bonds between like atoms, where their signs can mislead. Löwdin's are on another scale, and are too positive by the electrons that their orbitals miss, as their mean shows. A slab's gap and edges are those of the whole thin slab at its k-points, surface states and underside included, so they aren't the material's own. Those points omit Γ, so they can overstate even the slab's gap, and serve only to compare states. Where a molecule has no bound empty level, its LUMO is a state of its box. The dipole is the whole cell's, and is positive where its positive end is on top.", "in_order": [{"state": "the surface before the step", "is": "a minimum", "energy_eV": 0.0, "lengths_Å": {"Cl160–H159": 3.89, "Ge15–H159": 1.53, "Ge11–Cl160": 2.19}, "stiff_vibrations_per_cm": [2067, 2075, 2079], "bonded_neighbours_Å": {"Ge11": "Cl160 2.19, Ge23 2.41, Ge27 2.41, Ge12 2.48", "Ge15": "H159 1.53, Ge27 2.41, Ge31 2.41, Ge16 2.47", "H159": "Ge15 1.53", "Cl160": "Ge11 2.19"}, "loewdin_charges_e": {"Ge11": 0.32, "Ge15": 0.11, "H159": -0.01, "Cl160": -0.27, "mean of all atoms": 0.04}, "gap_eV": {"r²SCAN+rVV10": 1.83, "HSE06-D3(BJ)": 2.27}, "band_edges_from_the_vacuum_eV": {"r²SCAN+rVV10": {"highest_filled": -5.22, "lowest_empty": -3.38}, "HSE06-D3(BJ)": {"highest_filled": -5.42, "lowest_empty": -3.16}}, "dipole_e_Å": 0.06}, {"state": "the path's start", "is": "a minimum", "energy_eV": 0.0, "lengths_Å": {"Cl160–H159": 3.88, "Ge15–H159": 1.53, "Ge11–Cl160": 2.19}}, {"state": "the saddle", "is": "a saddle", "energy_eV": 2.08, "lengths_Å": {"Cl160–H159": 1.29, "Ge15–H159": 4.01, "Ge11–Cl160": 2.83}, "angles_deg": {"Ge15–H159–Cl160": 94, "Ge11–Cl160–H159": 92}, "imaginary_wavenumber_per_cm": 159, "stiff_vibrations_per_cm": [2026, 2067, 2867], "bonded_neighbours_Å": {"Ge11": "Ge23 2.39, Ge27 2.39, Ge12 2.48", "Ge15": "Ge27 2.48, Ge31 2.49, Ge16 2.57", "H159": "Cl160 1.29", "Cl160": "H159 1.29"}, "loewdin_charges_e": {"Ge11": 0.21, "Ge15": -0.13, "H159": 0.29, "Cl160": -0.05, "mean of all atoms": 0.04}, "gap_eV": {"r²SCAN+rVV10": 1.25, "HSE06-D3(BJ)": 1.63}, "dipole_e_Å": 0.33}, {"state": "intermediate 1", "is": "a minimum", "energy_eV": 2.07, "lengths_Å": {"Cl160–H159": 1.3, "Ge15–H159": 4.63, "Ge11–Cl160": 2.85}}, {"state": "the path's end", "is": "a minimum", "energy_eV": 2.07, "lengths_Å": {"Cl160–H159": 1.3, "Ge15–H159": 5.86, "Ge11–Cl160": 2.81}, "stiff_vibrations_per_cm": [2026, 2069, 2711], "bonded_neighbours_Å": {"Ge11": "Ge27 2.40, Ge23 2.40, Ge12 2.48", "Ge15": "Ge27 2.48, Ge31 2.49, Ge16 2.56", "H159": "Cl160 1.30", "Cl160": "H159 1.30"}, "loewdin_charges_e": {"Ge11": 0.22, "Ge15": -0.12, "H159": 0.27, "Cl160": -0.05, "mean of all atoms": 0.04}, "gap_eV": {"r²SCAN+rVV10": 1.27, "HSE06-D3(BJ)": 1.66}, "dipole_e_Å": 0.32}, {"state": "the surface after the step", "is": "a minimum", "stiff_vibrations_per_cm": [2030, 2070], "bonded_neighbours_Å": {"Ge11": "Ge27 2.47, Ge23 2.49, Ge12 2.56", "Ge15": "Ge27 2.38, Ge31 2.39, Ge16 2.48"}, "loewdin_charges_e": {"Ge11": -0.1, "Ge15": 0.21, "mean of all atoms": 0.04}, "gap_eV": {"r²SCAN+rVV10": 0.86, "HSE06-D3(BJ)": 1.24}, "band_edges_from_the_vacuum_eV": {"r²SCAN+rVV10": {"highest_filled": -5.03, "lowest_empty": -4.17}, "HSE06-D3(BJ)": {"highest_filled": -5.2, "lowest_empty": -3.96}}, "dipole_e_Å": 0.21}, {"state": "the leaving gas", "is": "a molecule of HCl", "lengths_Å": {"Cl160–H159": 1.28}, "stiff_vibrations_per_cm": [2971], "bonded_neighbours_Å": {"H159": "Cl160 1.28", "Cl160": "H159 1.28"}, "loewdin_charges_e": {"H159": 0.28, "Cl160": -0.19, "mean of all atoms": 0.05}, "homo_lumo_gap_eV": {"r²SCAN+rVV10": 7.78, "HSE06-D3(BJ)": 8.29}}]}, "structures": {"about": "Positions in Å of the reacting groups and the atoms that hold them, with the vacuum along +z. The slab is periodic in its plane, so two bonded atoms may be printed a cell apart. The minima and saddles are r²SCAN+rVV10's.", "the path's start": "Ge11 8.40 7.69 15.05; Ge12 10.88 7.69 15.12; Ge15 8.37 11.54 15.14; Ge16 10.85 11.53 15.13; Ge23 7.76 5.74 13.79; Ge27 7.76 9.64 13.79; Ge31 7.77 13.45 13.80; H159 7.77 11.53 16.55; Cl160 7.54 7.69 17.07", "the saddle": "Ge11 8.47 7.77 14.71; Ge12 10.92 7.70 15.08; Ge15 8.19 11.57 15.58; Ge16 10.73 11.55 15.19; Ge23 7.74 5.70 13.75; Ge27 7.74 9.87 13.82; Ge31 7.79 13.33 13.86; H159 6.20 8.31 16.81; Cl160 7.25 7.72 17.26", "the path's end": "Ge11 8.48 7.77 14.72; Ge12 10.93 7.70 15.07; Ge15 8.20 11.58 15.59; Ge16 10.73 11.55 15.19; Ge23 7.76 5.72 13.71; Ge27 7.73 9.88 13.86; Ge31 7.79 13.34 13.87; H159 7.54 5.92 16.97; Cl160 7.46 7.18 17.27"}, "notes_on_the_results": {"doubts": ["At the saddle none of the step's own bonds is clearly forming or breaking: each is either well beyond a bond's length or little changed by the unstable mode, in which H159 moves most. So it's either a very loose saddle or that of another motion on the way, such as a group's turning. Values that rest on it are this path's, and a better path may lie lower."]}, "run_times": ["relaxations with the learned potential PET-MAD and D3(BJ) (160 atoms): 29 s on 8 vCPUs (AMD EPYC).", "search for the step's paths with the learned potential PET-MAD and D3(BJ), 2 runs (160 atoms): 1,403 to 2,433 s each on 16 vCPUs (AMD EPYC, Intel Xeon).", "r²SCAN+rVV10 relaxation in our DFT code, with the learned potential PET-MAD choosing the steps, 7 runs (158 to 160 atoms): 71 to 487 s each on 16 vCPUs (AMD EPYC, Intel Xeon).", "r²SCAN+rVV10 single point in our DFT code, with a search for lower electronic states, 11 runs (158 to 160 atoms): 191 to 579 s each on 16 vCPUs (AMD EPYC, Intel Xeon, Intel Xeon 6975P-C).", "r²SCAN+rVV10 search for saddles and their ends in our DFT code, with the learned potential PET-MAD choosing the steps, 2 runs (160 atoms): 9,665 to 12,384 s each on 16 vCPUs (AMD EPYC, Intel Xeon).", "search for the lowest product with the learned potential PET-MAD and D3(BJ) (160 atoms): 179 s on 16 vCPUs (AMD EPYC).", "r²SCAN+rVV10 relaxation of a molecule in our DFT code, with the learned potential PET-MAD choosing the steps, 2 runs (2 atoms): 10 to 14 s each on 8 vCPUs (AMD EPYC).", "r²SCAN+rVV10 single point of a molecule in our DFT code, with a search for lower electronic states, 2 runs (2 atoms): 10 to 18 s each on 8 vCPUs (AMD EPYC).", "rev-vdW-DF2 single point of a molecule in our DFT code, with a search for lower electronic states, 2 runs (2 atoms): 10 to 16 s each on 8 vCPUs (AMD EPYC).", "RPBE single point of a molecule in our DFT code, with a search for lower electronic states, 2 runs (2 atoms): 6 to 9 s each on 8 vCPUs (AMD EPYC).", "HSE06-D3(BJ) single point of a molecule in our DFT code, with a search for lower electronic states, 2 runs (2 atoms): 11 to 17 s each on 8 vCPUs (AMD EPYC).", "rev-vdW-DF2 single point in our DFT code, with a search for lower electronic states, 2 runs (158 to 160 atoms): 111 to 134 s each on 16 vCPUs (AMD EPYC).", "RPBE single point in our DFT code, with a search for lower electronic states, 2 runs (158 to 160 atoms): 99 to 110 s each on 16 vCPUs (AMD EPYC).", "HSE06-D3(BJ) single point in our DFT code, with a search for lower electronic states, 2 runs (158 to 160 atoms): 26 s each on one H200.", "r²SCAN+rVV10 force constants by finite differences in our DFT code, 4 runs (158 to 160 atoms): 1,302 to 2,267 s each on 16 vCPUs (AMD EPYC, Intel Xeon).", "r²SCAN+rVV10 force constants by finite differences in our DFT code, 2 runs (2 atoms): 23 to 32 s each on 8 vCPUs (AMD EPYC).", "rev-vdW-DF2 single points on 3 structures in our DFT code, with a search for lower electronic states (160 atoms): 370 s on 16 vCPUs (Intel Xeon 6975P-C).", "RPBE single points on 3 structures in our DFT code, with a search for lower electronic states (160 atoms): 526 s on 16 vCPUs (AMD EPYC).", "HSE06-D3(BJ) single points on 3 structures in our DFT code, with a search for lower electronic states (160 atoms): 2,150 s on 16 vCPUs (AMD EPYC).", "single points of a molecule or a capped cluster in HSE06-D3(BJ), ωB97M-V, r²SCAN+rVV10, in a triple-zeta basis, in our DFT code, 5 runs (2 to 25 atoms): 4 to 60 s each on 8 vCPUs (Intel Xeon)."]}